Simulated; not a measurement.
{"formula": "Ni5SiP", "space_group": "P4/mmm", "property": "Bader charges", "method": {"name": "r²SCAN, with Bader's analysis of the density", "program": "our DFT code", "known_error": "In our tests on over 100 crystals, our DFT code's and VASP's mean charges of an element differed by 0.01 e in the median, and by about 0.3 e at most, in perchlorates, where our DFT code's match a calculation with all the electrons."}, "notes": ["Sites are numbered by element in the order of the structure's list, and are given only where an element's atoms differ by 0.05 e or more.", "A Bader charge is not an oxidation state: in a salt it's usually smaller, and in an alloy it also counts how the atoms share the space.", "Our own script averages the atoms' charges, and gives any maximum of the density on a bond between two like atoms of a non-metal or metalloid to those atoms.", "Electrons between the atoms, as in an electride, count as an atom's unless the density has a maximum there."], "values": {"mean_charges_e": {"Ni": -0.01, "Si": 0.38, "P": -0.35}, "charges_of_unlike_sites_e": {"Ni1": -0.08, "Ni2": 0.01}, "mean_basin_volumes_Å3": {"Ni": 10.5, "Si": 11.3, "P": 12.5}}, "structure": {"cell": {"a": 3.562, "c": 6.021}, "sites": [["Ni", "1a", 0, 0, 0], ["Ni", "4i", 0, 0.5, 0.2799], ["Si", "1c", 0.5, 0.5, 0], ["P", "1b", 0, 0, 0.5]], "relaxed_in": "r²SCAN", "starting_structure": "a calculated one from the Alexandria database"}, "ground_state": {"method": "r²SCAN", "program": "our DFT code", "energy_above_hull_meV_per_atom": 0, "magnetic_order": "none"}, "run_times": {"this_property": ["Our DFT code, r²SCAN single point with Bader charges (7 atoms, 1,152 k-points): 32 s on 4 vCPUs (AMD EPYC)."]}}